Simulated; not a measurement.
{"formula": "CuScHfSe4", "space_group": "Imma", "property": "point defect", "of": {"defect": "Hf on Sc's site"}, "method": {"name": "r²SCAN supercell at one k-point, searched from several starting structures in PBEsol, corrected for its size, and set against HSE06's band edges", "program": "VASP 6.6.1, with our DFT code for the band edges and the permittivity, and pydefect 0.10.1 for the correction", "known_error": "This sort of defect wasn't checked systematically, but donors' levels deeper than 0.1 eV were 0.4 eV from measured ones on average, and anion vacancies' 0.6 eV; formation energies were 0.5 eV off for Schottky and Frenkel pairs, nearly all in halides, and a like calculation of neutral oxygen vacancies was 0.8 eV off; those tests had no host whose gap r²SCAN closes."}, "notes": ["Charges from +1 to −1 were calculated, in a supercell of 56 atoms whose images lie 10.9 Å apart. There, at one mean-value k-point, away from Γ, VASP relaxed ten defect structures with PBEsol, and then, with r²SCAN, the best at each charge that the defect held. A relaxation stops, often at its first step in the second functional, once it is predicted to gain under 4 meV more in the first or 8 meV in the second, and that gain is counted. One that runs out of steps may have up to 50 meV left. The size correction (after Kumagai and Oba) uses a static permittivity of 19 to 32 by axis, from our DFT code's perturbation theory with r²SCAN. That functional gives this crystal next to no gap, so the permittivity is a rough one, from a coarse k-mesh that avoids the points of high symmetry.", "The values leave out spin–orbit coupling.", "The remaining notes are on the crystal's structure and ground state.", "r²SCAN puts Cu's and Ag's filled d levels too high, so such a compound's gap is typically 0.6 to 1.1 eV too narrow, and can close."], "caution": "Some of these results are doubtful; see the notes after them.", "values": {"host_band_gap_eV": 0.59, "stable_charges": [1, 0], "further_charges_may_be_stable": true, "transition_levels": [{"charges": "+1/0", "above_valence_band_eV": 0.58, "below_conduction_band_eV": 0.01, "kind": "shallow donor"}], "formation_energy_with_fermi_level_at_valence_band_top_eV": {"+1": -0.33, "0": 0.25}, "formation_energy_with_fermi_level_in_mid_gap_eV": -0.03, "growth_for_these_energies": {"favours_the_defect": "most", "chemical_potentials_from_elements_at_0_K_eV": {"Hf": -3.41, "Sc": -3.99}, "in_equilibrium_with": ["elemental Cu", "solid HfSe₂ from the Materials Project"]}, "opposite_growth": {"chemical_potentials_from_elements_at_0_K_eV": {"Hf": -4.17, "Sc": -4.53}, "in_equilibrium_with": ["solid CuSe from our own calculations", "solid Sc₂Se₃ from the Materials Project"], "adds_to_formation_energy_eV": 0.22}}, "structure": {"cell": {"a": 7.692, "b": 7.707, "c": 10.906}, "sites": [["Cu", "4e", 0, 0.25, 0.6198], ["Sc", "4a", 0, 0, 0], ["Hf", "4c", 0.25, 0.25, 0.25], ["Se", "8h", 0, 0.0066, 0.2494], ["Se", "8i", 0.2443, 0.25, 0.0062]], "relaxed_in": "r²SCAN", "starting_structure": "a calculated one from the Alexandria database"}, "ground_state": {"method": "r²SCAN", "program": "our DFT code", "energy_above_hull_meV_per_atom": 0, "magnetic_order": "none"}, "notes_on_the_results": {"notes": ["Aligned by the mean electrostatic potential, HSE06's valence-band top lies 0.38 eV below r²SCAN's, and its conduction-band bottom 0.18 eV above r²SCAN's, whose gap is 0.02 eV with the supercell's settings. Since its bands meet or nearly do, r²SCAN's edges needn't be the same states as HSE06's, so whatever rests on them is rough. Unless it is said below, a deep level stays put while those edges move, so its depth changes by that edge's shift.", "The level (+1/0) is shallow: no deeper state of its electron was found by a search that began in PBEsol, and a hydrogen-like model with a calculated band mass of 0.2 free-electron masses binds it by under 0.01 eV.", "At a charge of +1, it has 6 Se at 2.67 Å, where Sc had 6 Se at 2.69 to 2.72 Å.", "Where Hf has a partly filled d or f shell, its levels are less sure, since r²SCAN misplaces such a shell. At a charge of −1 the extra electrons spread widely from each of the search's usual starting structures that settled in PBEsol, whose conduction band lies too low. So four distorted starting structures were relaxed again at a k-point where that band lies 0.58 eV higher. None gave a settled structure with those electrons localised in the gap. A DX centre isn't ruled out.", "With the Fermi level less than 0.33 eV above the valence-band top its energy is below zero, so it would form until it had pushed the Fermi level back.", "With so narrow a gap in r²SCAN the bands are far from parabolic, so the band mass is rough, and so is a shallow level's depth. Only the nearest neighbours are listed, so longer bonds may be left out."]}, "run_times": {"this_property": ["Our DFT code, r²SCAN single point (14 atoms, 3×3×3 k-mesh): 18 s on 4 vCPUs (Intel Xeon).", "Our DFT code, HSE06 single point, 2 runs (14 atoms, 48 k-points): 1.9 to 3.6 min each on 16 vCPUs (Intel Xeon).", "Our DFT code, HSE06 single point with band energies (14 atoms, 48 k-points, bands at 4 k-points): 4.6 min on 16 vCPUs (Intel Xeon).", "Our DFT code, r²SCAN single point with band energies (14 atoms, 4×4×4 k-mesh, bands at 4 k-points): 27 s on 4 vCPUs (Intel Xeon).", "Our DFT code, r²SCAN DFPT permittivity and Born charges with their ground state (14 atoms, 3×3×3 k-mesh): 7.3 min on 16 vCPUs (Intel Xeon).", "Our DFT code, r²SCAN DFPT Γ-point phonons with their ground state (14 atoms, 3×3×3 k-mesh): 34 min on 16 vCPUs (Intel Xeon).", "pydefect, finite-size charge corrections, 9 runs: 2 to 3 s each on 4 vCPUs, summing to 24 s.", "Its runs, timed or not, include those on the perfect crystal, and any on an element, but not those behind its hull of competing phases."]}}